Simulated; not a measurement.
{"formula": "TaIrSe4", "space_group": "Cm", "property": "orbital make-up of the electronic states", "method": {"name": "r²SCAN+rVV10, with Löwdin's projections of the states", "program": "our DFT code", "known_error": "In our tests on 61 crystals, our DFT code and VASP agreed within 0.05 eV on a centre and 1 point on a share nine times in ten, but another choice of orbitals often changes a share by 10 to 60% of itself, and typically moves a centre by 0.1 eV, or by 0.3 for an early metal's d and 0.7 for a metal's p."}, "notes": ["Our DFT code projects the states on free atoms' orbitals, made orthogonal by Löwdin's method, and our own script averages over energy, so counts and shares are approximate.", "A shell's centre is the mean energy of the middle 80% of its filled states, over all its element's atoms, and its marks are the means around their 10% and 90% points. Its count includes its share of the bonds, so a formally empty shell has one too.", "Energies are from the valence-band top, and states are counted down to −12 eV, or −17 for Ta 5d and Se 4p. A shell may have gaps between its marks, so its centre is a mean and needn't be a level. Weight in a distant band can pull a mark far out, and the centre too.", "The shares of the highest filled and the lowest empty state are means over any states that are degenerate with them. Those within 0.3 eV can differ, since a flatter band nearby can outweigh that state.", "The rest of the states lies in shells that aren't named, such as most elements' outer s, or in no orbital, as between the atoms. Most metals' empty p shells aren't projected on, so their neighbours' counts and shares take in part of that weight.", "These states are calculated without spin–orbit coupling, which would split Ir 5d, Se 4p and Ta 5d.", "The remaining notes are on the crystal's structure and ground state.", "With spin–orbit coupling a gap in r²SCAN+rVV10 is usually too narrow, so it needn't be nearer the real one than the gap without."], "caution": "The crystal's structure or ground state is in some doubt; see the notes after the results.", "structure": {"cell": {"a": 12.976, "b": 3.595, "c": 5.847, "beta": 104.41}, "sites": [["Ir", "2a", 0, 0, 0], ["Ta", "2a", 0.4908, 0, 0.598], ["Se", "2a", 0.1027, 0, 0.4283], ["Se", "2a", 0.394, 0, 0.1318], ["Se", "2a", 0.6336, 0, 0.9621], ["Se", "2a", 0.8543, 0, 0.6221]], "relaxed_in": "r²SCAN+rVV10", "starting_structure": "a calculated one from the Alexandria database"}, "values": {"filled_shells": {"Ir 5d": {"electrons_per_atom": 7.6, "centre_eV": -3.24, "lower_mark_eV": -5.4, "upper_mark_eV": -1.1}, "Ta 5d": {"electrons_per_atom": 3.8, "centre_eV": null, "lower_mark_eV": null, "upper_mark_eV": -1.1}, "Se 4p": {"electrons_per_atom": 4.3, "centre_eV": -3.25, "lower_mark_eV": -5.7, "upper_mark_eV": -0.9}}, "shares_within_0.3_eV_of_the_valence_band_top_percent": {"Se 4p": 77, "Ir 5d": 10, "Ta 5d": 10, "the rest": 3}, "shares_within_0.3_eV_of_the_conduction_band_bottom_percent": {"Ta 5d": 65, "Se 4p": 23, "Ir 5d": 7, "the rest": 6}, "shares_of_the_highest_filled_state_percent": {"Se 4p": 91, "Ta 5d": 5, "Ir 5d": 2, "the rest": 2}, "shares_of_the_lowest_empty_state_percent": {"Ta 5d": 72, "Se 4p": 16, "Ir 5d": 6, "the rest": 6}}, "ground_state": {"method": "r²SCAN+rVV10", "program": "our DFT code", "energy_above_hull_meV_per_atom": 10, "magnetic_order": "none"}, "notes_on_the_results": {"notes": ["Part of Ta 5d lies far down, among the s bands, which pull its lower mark down to −9.3 eV, and can pull its centre too, which comes out at −3.36 eV, so neither is given as a value.", "The remaining notes are on the crystal's structure and ground state.", "The crystal lies 10 meV per atom above another structure of this formula, one built by analogy with a form of TaIrTe₄, in space group Pmn2_1.", "At its size, the gap in r²SCAN+rVV10 is typically 20 to 40% too narrow, by our tests, and can be under half the real one."]}, "run_times": {"this_property": ["Our DFT code, r²SCAN+rVV10 single point with density of states (6 atoms, 405 k-points, 2,560-point k-mesh for the density of states): 48 s on 16 vCPUs (AMD EPYC)."]}}